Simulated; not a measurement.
{"formula": "AlTi7N8", "space_group": "Fm-3m", "property": "core-level binding energy in X-ray photoemission", "of": {"line": "Al 2p3/2"}, "method": {"name": "HSE06 without the valence electrons' spin–orbit coupling, with a core electron lifted to the Fermi level on one atom in a supercell of 64 atoms, and the valence electrons relaxed (ΔSCF)", "program": "dft", "known_error": "In our tests without moments, this calculation in HSE06 missed 25 measured lines of B to Ti by 0.45 eV on average, mostly on the low side."}, "notes": ["The energies are the calculation's own, with no measured line to set their scale. In the supercell, the DFT code's search for a lower state of the electrons was off. Satellites, vibrations and surfaces are left out."], "structure": {"cell": {"a": 8.427}, "sites": [["Al", "4a", 0, 0, 0], ["Ti", "4b", 0.5, 0.5, 0.5], ["Ti", "24d", 0, 0.25, 0.25], ["N", "8c", 0.25, 0.25, 0.25], ["N", "24e", 0.2422, 0, 0]], "relaxed_in": "r²SCAN", "starting_structure": "an ordered model of a disordered alloy, made by putting other elements into a structure from the Materials Project or the Crystallography Open Database and relaxing it with the learned potential PET-OMat"}, "values": {"binding_energy_from_the_fermi_level_eV": 74.68, "counted_from": "the Fermi level"}, "ground_state": {"method": "r²SCAN", "program": "dft", "energy_above_hull_meV_per_atom": 72, "magnetic_order": "none"}, "notes_on_the_results": {"notes": ["The same calculation in plain r²SCAN gives 76.19 eV. Part of that difference is the core's own, and alike in all of the element's crystals."]}, "run_times": {"this_property": ["HSE06 single point (16 atoms, 6×6×6 k-mesh): 69 s on 16 vCPUs (AMD EPYC).", "HSE06 ΔSCF core-level binding energy from a ground state and a spin-polarised core-hole run (64 atoms, 54 k-points): 30 min on 32 vCPUs (AMD EPYC).", "r²SCAN single point (16 atoms, 6×6×6 k-mesh): 8 s on 4 vCPUs (AMD EPYC).", "r²SCAN ΔSCF core-level binding energy from a ground state and a spin-polarised core-hole run (64 atoms, 54 k-points): 55 s on 16 vCPUs (AMD EPYC).", "Together these used 17 vCPU-hours."]}}